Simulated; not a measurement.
{"formula": "Sm2O2(CN2)", "space_group": "P-3m1", "property": "point defect", "of": {"defect": "interstitial Sm"}, "method": {"name": "DD-RSH-CAM supercell at one k-point, with the atoms held where r²SCAN left them after a search in PBEsol, and corrected for its size, with the 4f electrons of Sm held in the core, as many as Sm³⁺ has", "program": "VASP 6.6.1, with our DFT code for the band gap and the permittivities, and pydefect 0.10.1 for the correction", "known_error": "This sort of defect wasn't checked systematically, but donors' levels deeper than 0.1 eV were 0.4 eV from measured ones on average, and anion vacancies' 0.2 eV; any level at which the 4f shell of Sm gains or loses an electron is missing, and so is any charge that needs one."}, "notes": ["Charges from +3 to −3 were calculated, in a supercell of 63 atoms whose images lie 10.6 Å apart. There, at one mean-value k-point, away from Γ, VASP relaxed 20 defect structures with PBEsol, and then, with r²SCAN, the best at each charge that the defect held. A relaxation stops, often at its first step in the second functional, once it is predicted to gain under 4 meV more in the first or 8 meV in the second, and that gain is counted. One that runs out of steps may have up to 50 meV left. The size correction (after Kumagai and Oba) uses a static permittivity of 10.5 to 12.1 by axis.", "VASP then ran DD-RSH-CAM on seven of the defect's structures and on the perfect cell, with the atoms held. Those are the states that were stable in r²SCAN or might become so, and the hybrid hasn't tested any other charge. The valence-band top is the perfect cell's highest level, moved by r²SCAN's step from its k-point to the true top, and the gap of 6.1 eV is DD-RSH-CAM's by our DFT code. The 4f electrons of Sm are held in the core, so any band edge, level or trapping that they would bring is left out. DD-RSH-CAM's share of exact exchange falls from 100% at short range to 26% at long range, which is the inverse of the crystal's electronic permittivity, and is half way between at 0.4 Å.", "Each charge's spin was chosen at a k-point that splits degenerate levels, and in PBEsol unless another came close there, so a higher one may be the true one. Only its likeliest places were calculated, so a lower one may have been missed. Only the nearest neighbours are listed, so longer bonds may be left out.", "The remaining notes are on the crystal's structure and ground state.", "Sm is calculated as trivalent, with its 4f electrons held in the core, so their moment and levels are left out. Its PAW file is pslibrary's, regenerated with an added f projector that was set by agreement with VASP.", "Sm's empty 4f level may really lie below the conduction band, and narrow the gap.", "The gap in r²SCAN is usually too narrow, unless a real 4f level lies inside it."], "caution": "Some of these results are doubtful; see the notes after them.", "values": {"host_band_gap_eV": 6.1, "stable_charges": [3, 2, 1, 0, -1, -3], "further_charges_may_be_stable": true, "transition_levels": [{"charges": "+3/+2", "above_valence_band_eV": 3.46, "below_conduction_band_eV": 2.64}, {"charges": "+2/+1", "above_valence_band_eV": 3.83, "below_conduction_band_eV": 2.27}, {"charges": "+1/0", "above_valence_band_eV": 4.71, "below_conduction_band_eV": 1.39}, {"charges": "0/-1", "above_valence_band_eV": 4.86, "below_conduction_band_eV": 1.24}, {"charges": "-1/-3", "above_valence_band_eV": 5.35, "below_conduction_band_eV": 0.75}]}, "structure": {"cell": {"a": 3.828, "c": 8.269}, "sites": [["Sm", "2d", "1/3", "2/3", 0.3207], ["C", "1a", 0, 0, 0], ["O", "2d", "1/3", "2/3", 0.6031], ["N", "2c", 0, 0, 0.1485]], "relaxed_in": "r²SCAN", "starting_structure": "a calculated one from the Materials Project"}, "ground_state": {"method": "r²SCAN", "program": "our DFT code", "energy_above_hull_meV_per_atom": 0, "magnetic_order_without_4f_moments": "none"}, "notes_on_the_results": {"notes": ["As the Fermi level rises through the gap, the defect's charge goes from +3 to +2, then +1, then 0, then −1, then −3. (+3/+2) lies 3.46 eV above the valence-band top and 2.64 eV below the conduction-band bottom. (+2/+1) lies 3.83 eV above the valence-band top and 2.27 eV below the conduction-band bottom. (+1/0) lies 4.71 eV above the valence-band top and 1.39 eV below the conduction-band bottom. (0/−1) lies 4.86 eV above the valence-band top and 1.24 eV below the conduction-band bottom. (−1/−3) lies 5.35 eV above the valence-band top and 0.75 eV below the conduction-band bottom. It takes more than one electron at once, but there the charge −2 lies 0.09 eV higher, so near that a negative U isn't shown.", "Counting from the valence-band top, the study from r²SCAN's energies, in HSE06's gap of 5.0 eV, has (+3/+2) at 2.72 eV; (+2/+1) at 2.73 eV; (+1/0) at 3.67 eV; (0/−1) at 4.20 eV; (−1/−3) at 4.42 eV. That puts (+3/+2) 2.33 eV, (+2/+1) 2.32 eV, (+1/0) 1.38 eV, (0/−1) 0.85 eV and (−1/−3) 0.63 eV below HSE06's conduction-band bottom.", "At a charge of +3, it has 1 O at 2.26 Å, 6 N at 2.46 to 2.73 Å and 3 C at 2.47 Å. At a charge of +2, with one unpaired electron and 59% of the atoms' spin on one Sm, it has 3 C at 2.42 Å, 6 N at 2.49 to 2.59 Å and 1 Sm at 3.11 Å. At a charge of +1, it has 5 N at 2.21 to 2.69 Å and 3 C at 2.47 to 2.50 Å. At a charge of 0, with one unpaired electron and 70% of the atoms' spin on one C and two N, it has 6 N at 2.27 to 2.72 Å and 3 C at 2.51 to 2.59 Å. At a charge of −1, it has 5 N at 2.24 to 2.71 Å and 3 C at 2.38 to 2.55 Å, and 2 C atoms have moved 0.7 to 0.9 Å off their sites.", "At a charge of −1, DD-RSH-CAM leaves a force of 1.3 eV/Å, net of any in the perfect cell, on an atom, so that state might gain up to some tenths of an eV by relaxing.", "The charge 0 is stable by only 0.08 eV, which is within this method's error, so it may not be stable at all. In our tests on nine oxides of Zn, Cd or main-group metals, DD-RSH-CAM's gap was always wider than the measured one, by 0.7 eV on average. So this gap may be too wide, and levels may lie nearer one edge or both than is given."]}, "run_times": {"this_property": ["Our DFT code, r²SCAN DFPT permittivity and Born charges with their ground state (7 atoms, 108 k-points, 144-point k-mesh for the field's response in a reduced basis, 400-point k-mesh for the sum of the electric susceptibility): 72 s on 4 vCPUs (AMD EPYC).", "Our DFT code, RPA@r²SCAN dielectric matrix at one q-point with its ground state (7 atoms, 4 k-points, 942 empty bands, 150 eV screening cutoff): 7 s on 16 vCPUs (Intel Xeon).", "Our DFT code, DD-RSH-CAM single point (7 atoms, 75 k-points): 18 s on 16 vCPUs (Intel Xeon).", "Our DFT code, DD-RSH-CAM's screened stand-in single point with band energies (7 atoms, 75 k-points, bands at 2 k-points): 17 s on 16 vCPUs (AMD EPYC).", "Our DFT code, r²SCAN single point (7 atoms, 108 k-points): 4 s on 4 vCPUs (Intel Xeon).", "Our DFT code, HSE06 single point with band energies (7 atoms, 75 k-points, bands at 2 k-points): 15 s on 16 vCPUs (Intel Xeon).", "Our DFT code, r²SCAN single point with band energies (7 atoms, 243 k-points, bands at 4 k-points): 6 s on 4 vCPUs (Intel Xeon).", "Our DFT code, r²SCAN DFPT Γ-point phonons, permittivity and Born charges with their ground state (7 atoms, 108 k-points, 144-point k-mesh for the field's response in a reduced basis, 400-point k-mesh for the sum of the electric susceptibility): 2.1 min on 4 vCPUs (AMD EPYC).", "pydefect, finite-size charge corrections, 32 runs: 2 to 3 s each on 4 vCPUs, summing to 73 s.", "Its runs, timed or not, include those on the perfect crystal, and the semilocal search for the defect's structures."]}}